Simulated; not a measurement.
{"step": "Si3H8* → SiH3SiH2* + SiH3*", "face": "CoSi(100)", "about": "Part of a network of reactions for the thermal atomic layer deposition of CoSi on itself. The slab was cut from the crystal at rev-vdW-DF2's lattice (a = 4.419 Å), and is 7.5 Å thick, with its lowest 50% of atoms held and Co and Si outermost. In rev-vdW-DF2 it had the lowest surface energy, by only 1 to 3%, of 29 endings of 6 low-index faces that aren't polar, each in its smallest cell, at chemical potentials midway between those of the film's equilibria with its two neighbouring solids. In rev-vdW-DF2's tests of this slab with Cl, CO and an adatom, a finer k-mesh than the energies' moved an energy of adsorption by up to 0.008 eV (0.5%), a wider cell (where the site was the same) by 0.005 eV (0.3%), and more held layers by 0.01 eV (0.7%), where the percentages are of those energies' mean size. The clean slab has no moment in rev-vdW-DF2, but r²SCAN+rVV10 has a magnetic state that is 20 meV an atom lower, which isn't used.", "method": "Plane-wave PAW DFT in our DFT code. rev-vdW-DF2 made the structures and vibrations, from starts that learned potentials proposed, and r²SCAN+rVV10, optB88-vdW and RPBE are single points on those structures. optB88-vdW is close kin to rev-vdW-DF2, so their agreement shows little, and RPBE has no dispersion, so it binds large fragments too weakly. A star marks what is adsorbed. Each fragment is alone in its cell on a clean face, where a film that grows is crowded and rough. Energies are electronic, with no zero-point energy unless they say so. The slab is Co48Si48, with its lowest 48 atoms held, in a cell of 1.17 nm² by 25 Å, with a dipole correction. Its k-mesh is 2×2 shifted for structures and 3×3 for energies, which are extrapolated from a Gaussian smearing of 0.2 eV. Each energy had a search for lower electronic states. rev-vdW-DF2's also tested for a magnet, and the other methods have spin only where it found one. Wavenumbers are with the slab held still, so by the reduced mass the stretch of a bond to one of its atoms is too low, by up to about half where that atom is much the lighter. Reactants and products are each at their lowest found, and apart, from runs that aren't among those timed here. For a metal complex that any cycle doses, a whole silane, H2, O2, O3 and N2O, that is only among the forms in which it lands from the gas. Free molecules and solids were relaxed in rev-vdW-DF2 too, in cells and meshes of their own, and each method has one cutoff for them and the slab. Atoms count as bonded within 1.22 times the sum of their covalent radii plus 0.1 Å, and hollows of different stacking aren't told apart.", "search": "The learned potential PET-MAD began 18 scans and 40 guesses with the bonds half made, and refined the lowest, which it also tried at 24 other places. Another learned potential climbed from 32 copies of the lowest tops. DFT tried 2 of the lowest paths, and a lower one may exist. Moves between sites and conformers are taken to be faster than the step. One calculator jumped between all these structures, which is the likely cause of any warning on its trajectory's energy.", "known_errors": ["Against 15 barriers of small molecules on Ru, Rh, Ir and NiAl, derived from measurements (three are those of functionals that match molecular beams, one of them RPBE), the mean absolute error was 0.41 eV (46% of the mean size) in rev-vdW-DF2, 0.50 (55%) in r²SCAN+rVV10, 0.35 (39%) in optB88-vdW and 0.16 (18%) in RPBE. On average rev-vdW-DF2 put the 7 from the gas 0.56 eV (77%) too low, the 5 splittings on the surface 0.29 eV (31%) too low and the 3 recombinations 0.28 eV (22%) too high. In rev-vdW-DF2, 29 differences between them of over 0.2 eV (0.87 on average) were 58% off, and 86% had the right sign. So rev-vdW-DF2 missed our pass mark (0.2 eV and 25%, with differences under 50% off and 85% right in sign). RPBE met it. Trends between faces are barely tested. No measured case had a halogen, a precursor or a large ligand, or was on Mo or a silicide.", "A random 162 steps were searched again on PET-MAD alone, about three times as hard and from another seed. In rev-vdW-DF2 its top was over 0.1 eV lower (about 14% of a typical barrier) in 24, and that much higher in 11. Only 10 of the lower ones were converged saddles that lead to the products, and those were at most 0.5 eV lower.", "As a test of the program alone, VASP made r²SCAN+rVV10 single points on the same structures for 1099 steps of smaller fragments without spin. Its barriers differed from our DFT code's by a mean 0.004 eV (0.6% of their mean size), and by at most 0.03."], "outcome": "The top is a saddle that was converged on DFT's forces, with a negative curvature along its mode. DFT relaxations from its two sides gave the structures before and after it. Those could stop at 0.05 eV/Å, so either may be a shelf and no true minimum.", "top_above_the_reactants_eV": {"rev-vdW-DF2": 0.4, "r²SCAN+rVV10": 0.49, "optB88-vdW": 0.37, "RPBE": 0.44, "range": "0.12 eV, 28% of their mean size (0.12 eV without RPBE)"}, "top_above_the_free_molecule_eV": {"rev-vdW-DF2": -3.07, "r²SCAN+rVV10": -3.52, "optB88-vdW": -2.78, "RPBE": -1.66, "range": "1.86 eV, 67% of their mean size (0.74 eV without RPBE)", "signs": "agree"}, "reaction_energy_eV": {"rev-vdW-DF2": -0.33, "r²SCAN+rVV10": -0.43, "optB88-vdW": -0.19, "RPBE": -0.26, "range": "0.24 eV, 79% of their mean size (0.24 eV without RPBE)", "signs": "agree"}, "rates": {"about": "By transition-state theory, at kT/h over the highest in free energy of the top and the two sides, with no tunnelling, diffusion or count of equivalent paths. Where two fragments meet, a constant is per site, and is to be multiplied by both coverages. The adsorbate's atoms vibrate harmonically on a rigid slab, with imaginary modes and those under 50 cm⁻¹ raised to that, which understates the entropy of what is loosely bound.", "°C": [200, 300, 400], "forward": {"rev-vdW-DF2_zero_point_change_to_the_top_eV": -0.01, "rev-vdW-DF2_prefactor_over_the_top_at_300_°C_per_s": "4.8e+12", "log10_rate_constant_per_s": {"rev-vdW-DF2": [8.6, 9.3, 9.8], "r²SCAN+rVV10": [7.6, 8.5, 9.2], "optB88-vdW": [8.8, 9.5, 10.0], "RPBE": [8.1, 8.9, 9.5], "range": [1.2, 1.0, 0.8], "range_without_RPBE": [1.2, 1.0, 0.8]}}, "backward": {"rev-vdW-DF2_zero_point_change_to_the_top_eV": -0.02, "rev-vdW-DF2_prefactor_over_the_top_at_300_°C_per_s": "1.2e+13", "log10_rate_constant_per_s": {"rev-vdW-DF2": [5.5, 6.9, 7.8], "r²SCAN+rVV10": [3.5, 5.2, 6.4], "optB88-vdW": [7.3, 8.3, 9.1], "RPBE": [5.8, 7.1, 8.0], "range": [3.8, 3.1, 2.7], "range_without_RPBE": [3.8, 3.1, 2.7]}}, "from_the_gas": {"about": "Of an ideal gas that is trapped at every collision, and then either leaves or takes this step, on 15 sites a nm².", "collisions_per_site_and_s_at_10_Pa": [8400.0, 7600.0, 7000.0], "log10_chance_per_collision": {"rev-vdW-DF2": [0.0, 0.0, 0.0], "r²SCAN+rVV10": [0.0, 0.0, 0.0], "optB88-vdW": [0.0, 0.0, 0.0], "RPBE": [0.0, 0.0, 0.0], "range": [0.0, 0.0, 0.0], "range_without_RPBE": [0.0, 0.0, 0.0]}}}, "in_rev-vdW-DF2": {"apart": {"Si3H8*": "Si to 1 Co; H to 1 Co (×3); Si to 1 Co and 1 Si (×2)", "SiH3SiH2*": "Si to 2 Co and 3 Si; H to 1 Co (×2); Si to 1 Co and 1 Si", "SiH3*": "Si to 2 Co and 2 Si; H to 1 Co"}, "along_the_path": {"before": {"eV_against_the_top_on_the_structures_mesh": -0.38, "parting_Si5–Si8_Å": 2.77, "bonded": "Si to 1 Co; H to 1 Co (×3); Si to 1 Co and 1 Si (×2)"}, "top": {"eV_against_the_top_on_the_structures_mesh": 0.0, "parting_Si5–Si8_Å": 3.63, "bonded": "Si to 1 Co; H to 1 Co (×3); Si to 1 Co and 2 Si; Si to 1 Co and 1 Si"}, "after": {"eV_against_the_top_on_the_structures_mesh": -0.19, "parting_Si5–Si8_Å": 4.29, "bonded": "Si to 1 Co; H to 1 Co (×3); Si to 1 Co and 1 Si (×2)"}}, "at_the_top": {"bonds_to_the_slab_Å": {"Si1–Co(s)": [2.29], "H2–Co(s)": [1.52], "Si5–Co(s)": [2.17], "Si5–Si(s)": [2.72, 2.91], "H7–Co(s)": [1.5], "Si8–Si(s)": [2.32], "Si8–Co(s)": [2.35], "H11–Co(s)": [1.59]}, "own_bonds_Å": {"Si1–H2": 1.85, "Si1–H3": 1.51, "Si1–H4": 1.5, "Si1–Si5": 2.39, "Si5–H6": 1.51, "Si8–H9": 1.5, "Si8–H10": 1.49, "Si8–H11": 1.69}, "bader_charge_e": 0.16, "bader_charges_e": {"Si1": 1.66, "Si5": 0.94, "Si8": 1.7}, "work_function_eV": {"clean": 4.79, "with_it": 4.79}, "d_band_centre_of_the_bonded_atoms_when_clean_eV": -1.05, "largest_move_of_a_slab_atom_Å": 0.18, "wavenumbers_cm-1": "125i 81 90 162 187 246 296 311 342 375 396 412 427 472 475 524 583 653 663 675 721 778 885 900 1147 1592 1850 1908 2054 2070 2078 2122 2143", "structure_Å": "Si1 0.00 0.00 2.14; H2 -1.27 -1.15 1.44; H3 0.67 -1.05 2.98; H4 -1.00 0.66 3.05; Si5 1.78 1.58 1.88; H6 2.37 1.95 3.22; H7 2.83 3.11 1.26; Si8 -0.47 4.42 2.05; H9 0.65 4.73 2.99; H10 -1.67 3.95 2.81; H11 -0.83 6.01 1.60; Co(s) -0.75 -0.70 0.09; Si(s) 0.69 0.91 -0.73; Si(s) 3.35 0.29 0.07; Co(s) 2.39 2.44 -0.01; Si(s) 0.19 3.36 0.09; Co(s) -0.83 5.61 0.06"}}, "doubts": ["Some of these results are doubtful; see the notes after them."], "notes_on_the_results": {"doubts": ["On PET-MAD the molecule broke as it landed in 58 of 112 tries, so it probably also has a faster way to split than this one."]}, "run_times": ["a search for a fragment's poses with the learned potential PET-MAD (107 atoms): 1,563 s on 16 vCPUs (AMD EPYC).", "a search for a step's saddles with the learned potential PET-MAD (107 atoms): 1,217 s on 16 vCPUs (AMD EPYC).", "rev-vdW-DF2 search for a saddle and its ends in our DFT code, with the learned potential PET-MAD choosing the steps (107 atoms): 722 s on 16 vCPUs (AMD EPYC).", "rev-vdW-DF2 relaxation of a slab in our DFT code (96 atoms): 26 s on 16 vCPUs (AMD EPYC).", "rev-vdW-DF2 single point on a slab in our DFT code, with a search for lower electronic states, 3 runs (96 to 107 atoms): 18 to 601 s each on 16 vCPUs (AMD EPYC).", "r²SCAN+rVV10 single point on a slab in our DFT code, with a search for lower electronic states, 2 runs (96 to 107 atoms): 168 to 173 s each on 16 vCPUs (AMD EPYC).", "optB88-vdW single point on a slab in our DFT code, with a search for lower electronic states, 2 runs (96 to 107 atoms): 42 to 68 s each on 16 vCPUs (AMD EPYC).", "RPBE single point on a slab in our DFT code, with a search for lower electronic states, 2 runs (96 to 107 atoms): 36 to 58 s each on 16 vCPUs (AMD EPYC).", "searches for saddles and their ends with a learned potential, and not DFT (107 atoms): 24 s on one shared H100.", "rev-vdW-DF2 force constants of an adsorbate by finite differences in our DFT code, 2 runs (107 atoms): 508 to 550 s each on 16 vCPUs (AMD EPYC)."]}